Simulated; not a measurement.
{"formula": "Ag4MnGe2S7", "space_group": "Cc", "property": "phonon spectrum", "method": {"name": "harmonic phonons by finite displacements in r²SCAN", "program": "The DFT code for the forces and phonopy 4.13 for the interpolation, with our own scripts for the force constants and sums", "known_error": "In our tests of r²SCAN on magnetic insulators, mostly with a U, the highest optical frequency at Γ, without any longitudinal shift, was typically 1% from the measured one and at worst 35% (17 crystals), and the entropy, which lacks the spins' part, up to 22% too low (4)."}, "notes": ["The force constants are from frozen waves at 8 distinct wavevectors, on a superlattice that is at least 13 Å across.", "Its magnetic state has less symmetry than its space group, as has any distortion that comes with it, which can split modes, and where it makes two kinds of one named point, the softer is listed.", "The LO–TO splitting is from Born charges and ε∞ found by perturbation theory with PBEsol+U, on the crystal as relaxed in PBEsol+U, with a U of 3.9 eV on Mn, so the longitudinal modes and the highest frequency are less sure than the rest.", "The optical frequencies at Γ are without the shift of the longitudinal modes.", "The sums over the modes are given whether or not the crystal survives to each temperature, and leave out anharmonicity, thermal expansion and the spins' part.", "An instability between the calculated wavevectors could be missed, as could a weak one to a uniform strain.", "The Debye temperature is that of a Debye spectrum with the same mean frequency, and can lie far from the usual one, which rests on the sound waves.", "The dispersion's lines are in the reciprocal axes of the conventional cell, and run from Γ up to the wave that doubles the primitive cell. A point with * is interpolated, which is least sure for the lowest branches, and can make a real mode imaginary. At ζ = 0 the longitudinal modes have their shift for that direction. The moments make some equivalent directions unlike. Each line is only one of those, and its indices don't say which.", "Wavevectors q are in the reciprocal axes of the conventional cell.", "The remaining notes are on the crystal's structure and ground state.", "r²SCAN can choose the wrong magnetic order, or give one to a crystal that really has none."], "caution": "The crystal's structure or ground state is in some doubt; see the notes after the results.", "values": {"has_imaginary_modes": false, "highest_frequency_cm-1": 424, "optical_frequencies_at_gamma_cm-1": [29, 29, 32, 34, 35, 36, 38, 39, 40, 41, 43, 44, 46, 50, 51, 56, 60, 64, 69, 74, 75, 77, 78, 82, 86, 88, 104, 118, 120, 126, 126, 133, 140, 140, 142, 157, 159, 164, 170, 192, 192, 197, 197, 205, 206, 212, 214, 222, 224, 232, 238, 238, 239, 242, 242, 247, 255, 259, 261, 276, 280, 284, 285, 293, 295, 309, 310, 322, 325, 356, 358, 366, 366, 377, 380, 382, 385, 389, 396, 409, 414], "highest_longitudinal_frequency_at_gamma_cm-1": 422, "frequencies_at_zone_boundary_cm-1": {"q = (1, 0, 0)": [22, 26, 27, 29, 29, 32, 35, 36, 36, 38, 38, 40, 43, 46, 47, 50, 51, 52, 55, 59, 66, 68, 72, 74, 77, 78, 87, 89, 95, 105, 108, 114, 120, 125, 129, 133, 141, 151, 157, 160, 165, 167, 188, 191, 198, 198, 205, 206, 216, 217, 223, 224, 230, 237, 238, 242, 247, 247, 250, 254, 257, 261, 277, 277, 283, 287, 299, 300, 307, 310, 322, 336, 357, 362, 364, 373, 377, 381, 382, 389, 390, 395, 411, 414], "q = (0, 0, 1/2)": [23, 23, 28, 28, 31, 31, 34, 34, 37, 37, 39, 39, 44, 44, 48, 48, 52, 52, 58, 58, 67, 67, 74, 74, 78, 78, 83, 83, 90, 90, 118, 118, 126, 126, 139, 139, 142, 142, 159, 159, 167, 167, 192, 192, 199, 199, 205, 205, 212, 212, 225, 225, 235, 235, 238, 238, 244, 244, 248, 248, 262, 262, 277, 277, 288, 288, 294, 294, 310, 310, 325, 325, 357, 357, 366, 366, 379, 379, 386, 386, 399, 399, 413, 413], "q = (1, 0, 1/2)": [25, 25, 30, 30, 32, 32, 34, 34, 39, 39, 39, 39, 43, 43, 46, 46, 51, 51, 58, 58, 67, 67, 74, 74, 78, 78, 87, 87, 99, 99, 114, 114, 122, 122, 130, 130, 146, 146, 159, 159, 165, 165, 189, 189, 201, 201, 203, 203, 215, 215, 225, 225, 235, 235, 239, 239, 246, 246, 251, 251, 259, 259, 276, 277, 288, 288, 297, 297, 310, 310, 328, 328, 357, 357, 368, 368, 378, 378, 390, 390, 391, 391, 414, 414], "q = (1/2, 1/2, 1/2)": [27, 27, 31, 31, 33, 34, 36, 37, 38, 39, 40, 42, 44, 45, 46, 48, 51, 52, 56, 59, 67, 69, 77, 78, 80, 82, 85, 88, 101, 109, 119, 124, 125, 126, 131, 137, 142, 143, 151, 152, 164, 165, 188, 192, 199, 201, 202, 203, 209, 213, 222, 224, 234, 236, 239, 242, 246, 247, 253, 257, 261, 266, 269, 273, 283, 285, 295, 297, 307, 310, 323, 326, 355, 359, 364, 368, 380, 381, 385, 386, 394, 395, 419, 420], "q = (1/2, 1/2, 0)": [27, 27, 29, 31, 32, 34, 35, 38, 39, 39, 40, 42, 43, 46, 46, 47, 50, 53, 56, 59, 65, 72, 75, 80, 80, 81, 84, 89, 101, 103, 120, 123, 125, 127, 133, 136, 139, 146, 150, 157, 162, 166, 188, 192, 198, 201, 202, 204, 210, 214, 221, 223, 234, 235, 240, 242, 245, 249, 251, 257, 263, 266, 270, 272, 278, 288, 295, 297, 306, 311, 323, 327, 356, 358, 365, 367, 380, 382, 385, 387, 393, 396, 414, 424]}, "dispersion_cm-1": {"(ζ, 0, 0)": {"ζ = 0": [0, 0, 0, 29, 29, 32, 34, 35, 36, 39, 39, 40, 41, 43, 44, 46, 50, 51, 56, 60, 64, 69, 74, 75, 77, 78, 82, 86, 88, 104, 118, 120, 126, 126, 133, 140, 141, 143, 157, 159, 164, 170, 192, 193, 197, 197, 206, 206, 214, 216, 222, 224, 232, 238, 238, 242, 242, 245, 248, 255, 259, 261, 276, 280, 284, 285, 295, 297, 310, 311, 322, 334, 356, 363, 367, 369, 377, 380, 382, 387, 389, 396, 411, 414], "ζ = 1/2*": [15, 18, 28, 29, 33, 33, 35, 36, 37, 38, 39, 40, 40, 42, 46, 46, 51, 51, 54, 59, 65, 67, 73, 73, 77, 78, 84, 88, 90, 105, 116, 118, 123, 126, 132, 132, 142, 146, 158, 159, 166, 168, 190, 192, 197, 197, 206, 206, 215, 217, 223, 223, 231, 238, 238, 242, 244, 246, 251, 253, 258, 261, 276, 278, 284, 286, 297, 298, 310, 310, 322, 335, 356, 362, 365, 371, 377, 381, 382, 388, 389, 396, 411, 414], "ζ = 1": [22, 26, 27, 29, 29, 32, 35, 36, 36, 38, 38, 40, 43, 46, 47, 50, 51, 52, 55, 59, 66, 68, 72, 74, 77, 78, 87, 89, 95, 105, 108, 114, 120, 125, 129, 133, 141, 151, 157, 160, 165, 167, 188, 191, 198, 198, 205, 206, 216, 217, 223, 224, 230, 237, 238, 242, 247, 247, 250, 254, 257, 261, 277, 277, 283, 287, 299, 300, 307, 310, 322, 336, 357, 362, 364, 373, 377, 381, 382, 389, 390, 395, 411, 414]}, "(0, ζ, 0)": {"ζ = 0": [0, 0, 0, 29, 29, 32, 34, 35, 36, 39, 39, 41, 41, 43, 44, 46, 50, 51, 56, 61, 64, 69, 74, 75, 77, 78, 82, 86, 88, 104, 119, 120, 126, 127, 133, 140, 141, 142, 157, 160, 164, 170, 192, 193, 197, 197, 205, 207, 212, 215, 223, 224, 233, 238, 239, 241, 242, 243, 247, 256, 259, 261, 276, 280, 284, 286, 293, 296, 309, 311, 324, 325, 356, 358, 366, 367, 377, 382, 385, 387, 389, 398, 409, 422], "ζ = 1/2*": [26, 28, 30, 31, 32, 34, 36, 37, 37, 40, 41, 42, 44, 44, 47, 48, 51, 52, 55, 59, 67, 70, 75, 79, 80, 81, 85, 88, 97, 109, 119, 122, 124, 128, 132, 137, 140, 145, 151, 157, 162, 166, 188, 191, 198, 201, 202, 204, 211, 212, 221, 223, 234, 236, 239, 243, 245, 249, 252, 257, 263, 267, 270, 271, 278, 288, 295, 297, 306, 311, 323, 327, 356, 358, 364, 368, 380, 380, 385, 387, 393, 396, 414, 424], "ζ = 1": [22, 26, 27, 29, 29, 32, 35, 36, 36, 38, 38, 40, 43, 46, 47, 50, 51, 52, 55, 59, 66, 68, 72, 74, 77, 78, 87, 89, 95, 105, 108, 114, 120, 125, 129, 133, 141, 151, 157, 160, 165, 167, 188, 191, 198, 198, 205, 206, 216, 217, 223, 224, 230, 237, 238, 242, 247, 247, 250, 254, 257, 261, 277, 277, 283, 287, 299, 300, 307, 310, 322, 336, 357, 362, 364, 373, 377, 381, 382, 389, 390, 395, 411, 414]}, "(0, 0, ζ)": {"ζ = 0": [0, 0, 0, 29, 29, 32, 34, 35, 36, 39, 39, 40, 41, 43, 44, 46, 50, 51, 56, 60, 64, 69, 74, 75, 77, 78, 82, 86, 88, 104, 118, 121, 126, 127, 133, 140, 141, 143, 157, 159, 165, 170, 192, 193, 197, 197, 205, 206, 212, 214, 222, 225, 232, 238, 238, 239, 242, 243, 250, 255, 261, 261, 276, 280, 285, 287, 294, 295, 309, 310, 322, 326, 356, 359, 366, 367, 377, 380, 385, 389, 396, 397, 410, 414], "ζ = 1/4*": [13, 15, 28, 29, 31, 31, 33, 34, 36, 38, 38, 39, 41, 44, 44, 46, 51, 52, 54, 60, 66, 68, 74, 76, 77, 78, 83, 86, 88, 98, 118, 120, 126, 126, 135, 141, 141, 143, 158, 159, 165, 169, 192, 193, 197, 198, 205, 205, 212, 213, 223, 225, 233, 236, 238, 239, 243, 243, 249, 252, 262, 262, 276, 279, 286, 288, 294, 295, 309, 310, 323, 326, 356, 358, 366, 366, 377, 380, 385, 387, 398, 398, 411, 414], "ζ = 1/2": [23, 23, 28, 28, 31, 31, 34, 34, 37, 37, 39, 39, 44, 44, 48, 48, 52, 52, 58, 58, 67, 67, 74, 74, 78, 78, 83, 83, 90, 90, 118, 118, 126, 126, 139, 139, 142, 142, 159, 159, 167, 167, 192, 192, 199, 199, 205, 205, 212, 212, 225, 225, 235, 235, 238, 238, 244, 244, 248, 248, 262, 262, 277, 277, 288, 288, 294, 294, 310, 310, 325, 325, 357, 357, 366, 366, 379, 379, 386, 386, 399, 399, 413, 413]}}, "density_of_states": {"bin_width_cm-1": 25, "percent_of_modes": [1, 18, 8, 7, 5, 6, 5, 4, 8, 8, 6, 6, 4, 1, 5, 7, 2]}, "mean_frequency_cm-1": 183, "mean_frequency_by_element_cm-1": {"Ag": 67, "Mn": 152, "Ge": 201, "S": 250}, "debye_temperature_of_the_mean_frequency_K": 352, "widest_gap_cm-1": 19, "branch_groups": [{"branches": 42, "range_cm-1": [0, 170], "kinetic_energy_percent": {"Ag": 53, "S": 18, "Ge": 18, "Mn": 10}}, {"branches": 28, "range_cm-1": [187, 313], "kinetic_energy_percent": {"S": 84}}, {"branches": 2, "range_cm-1": [322, 336], "kinetic_energy_percent": {"S": 83, "Ge": 15}}, {"branches": 10, "range_cm-1": [355, 399], "kinetic_energy_percent": {"S": 77, "Ge": 22}}, {"branches": 2, "range_cm-1": [409, 424], "kinetic_energy_percent": {"S": 65, "Ge": 35}}], "zero_point_energy_meV_per_atom": 34.1, "vibrational_free_energy_meV_per_atom": {"50 K": 33, "100 K": 27, "200 K": 4, "298 K": -29, "600 K": -172, "1000 K": -420}, "vibrational_entropy_J_per_K_mol_atoms": {"50 K": 7.1, "100 K": 15.2, "200 K": 27.7, "298 K": 36.5, "600 K": 53.1, "1000 K": 65.7}, "isochoric_heat_capacity_J_per_K_mol_atoms": {"50 K": 8.8, "100 K": 14.8, "200 K": 20.8, "298 K": 22.9, "600 K": 24.4, "1000 K": 24.7}, "isochoric_specific_heat_at_298_K_J_per_g_K": 0.374, "mean_on_site_force_constant_N_per_m": {"Ag": 45, "Mn": 99, "Ge": 238, "S": 136}, "rms_displacement_along_one_axis_at_298_K_Å": {"Ag": 0.192, "Mn": 0.136, "Ge": 0.11, "S": 0.131}, "rms_displacement_along_one_axis_at_0_K_Å": {"Ag": 0.058, "Mn": 0.054, "Ge": 0.043, "S": 0.055}, "rms_displacement_by_axis_at_298_K_Å": {"Ag": {"a": 0.18, "b": 0.211, "c": 0.182}, "Mn": {"a": 0.134, "b": 0.134, "c": 0.14}, "Ge": {"a": 0.108, "b": 0.111, "c": 0.112}, "S": {"a": 0.132, "b": 0.134, "c": 0.128}}}, "structure": {"cell": {"a": 17.499, "b": 6.776, "c": 10.463, "beta": 93.29}, "sites": [["Ag", "4a", 0, 0.1222, 0], ["Ag", "4a", 0.0596, 0.3164, 0.3444], ["Ag", "4a", 0.2143, 0.3017, 0.0687], ["Ag", "4a", 0.2771, 0.1676, 0.4489], ["Mn", "4a", 0.4307, 0.1805, 0.1574], ["Ge", "4a", 0.1408, 0.1731, 0.7396], ["Ge", "4a", 0.3533, 0.3265, 0.7943], ["S", "4a", 0.0495, 0.2073, 0.582], ["S", "4a", 0.1042, 0.3332, 0.9072], ["S", "4a", 0.1745, 0.135, 0.2705], ["S", "4a", 0.245, 0.3348, 0.6575], ["S", "4a", 0.3353, 0.1785, 0.9788], ["S", "4a", 0.3846, 0.3615, 0.3368], ["S", "4a", 0.4443, 0.1753, 0.6916]], "relaxed_in": "r²SCAN", "starting_structure": "a guess, made by putting other elements into another crystal's structure, and relaxing or resizing it with learned potentials"}, "ground_state": {"method": "r²SCAN", "program": "dft", "energy_above_hull_meV_per_atom": 1, "magnetic_order": "antiferromagnetic"}, "notes_on_the_results": {"notes": ["The zone's boundary is listed only where a wave doubles the cell. The softest mode there has 75% of its kinetic energy on Ag and 17% on S. Ag moves furthest.", "The forces are those of its calculated antiferromagnetic order at 0 K.", "The remaining notes are on the crystal's structure and ground state.", "Without a U, the gap in r²SCAN of a compound with moments on an open d shell can be several times too narrow."]}, "run_times": {"this_property": ["r²SCAN single point, 757 runs (spin-polarised): from 95 s (56 atoms, 32 k-points) to 29 min (112 atoms, 16 k-points) on 16 vCPUs, summing to 122 h.", "PBEsol+U single point, 3 runs (56 atoms, spin-polarised): from 78 s (12 k-points) to 4.0 min (4×4×4 k-mesh) on 16 vCPUs (Intel Xeon), summing to 7.7 min.", "PBEsol+U relaxation (56 atoms, 18 k-points, spin-polarised, 7 steps): 5.0 min on 16 vCPUs (Intel Xeon).", "PBEsol+U single point with band energies, 3 runs (56 atoms, 45 k-points, spin-polarised): from 1.9 min (bands at 22 k-points) to 7.2 min (bands at 80 k-points) on 16 vCPUs, summing to 12 min.", "PBEsol+U DFPT permittivity and Born charges with their ground state (56 atoms, 24 k-points, 48-point k-mesh for the density and further k-points of its own for the field's response, spin-polarised): 54 min on 32 vCPUs (Intel Xeon).", "phonopy, phonon spectrum and thermal properties from given force constants (28 atoms): 11 s on 4 vCPUs (AMD EPYC).", "phonopy, phonon density of states from given force constants (28 atoms): 5 s on 4 vCPUs (AMD EPYC).", "phonopy, phonon dispersion from given force constants (28 atoms): 2 s on 4 vCPUs (AMD EPYC).", "Together these used 1984 vCPU-hours."]}}